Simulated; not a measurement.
{"formula": "MgNiP2O7", "space_group": "P2_1/c", "property": "relaxed structure and formation energy", "method": {"name": "r²SCAN+U (U = 2.4 eV on Ni)", "program": "dft", "known_error": "On oxides and halides with a U in our tests, it missed measured formation enthalpies by 0.03 eV per atom and volumes by 1% on average. Its competing phases and elements may have used any of our builds. Put on one zero, their energies agreed within 0.13 meV per atom in nine of ten, but about one magnetic run in fifty ended in another state."}, "notes": ["A learned potential took the relaxation's first steps, and DFT finished it. No distortion of lower symmetry was looked for, except any that an order of spins or orbitals brings, so the crystal may be unstable against one.", "The hull is built from a list of measured and predicted phases of these elements, in the same method. Most of those were relaxed by a learned potential and then loosely by DFT, which in a few left the potential's cell as it was.", "The energies of the metals with a U, and of O₂, F₂ and Cl₂, each have a shift that is fitted to measured formation enthalpies.", "A label such as P1 counts that element's sites, in the structure's order.", "The formation energy is relative to hcp Mg, Ni's fitted energy, black P (measured enthalpies usually start from red P or else from white P, which lies higher) and O₂'s fitted energy.", "Its gap is called direct or indirect in the zone of the magnetic cell, which is twice as large as the crystal's primitive cell and folds its bands.", "In our tests on oxides of divalent Mn or Ni, the gap in r²SCAN with a U was mostly too narrow, by up to 1.8 eV.", "r²SCAN+U can choose the wrong magnetic order, or give one to a crystal that really has none."], "structure": {"cell": {"a": 6.95, "b": 8.294, "c": 9.034, "beta": 113.96}, "sites": [["Mg", "4e", 0.1951, 0.0568, 0.3214], ["Ni", "4e", 0.2706, 0.0759, 0.8909], ["P", "4e", 0.0274, 0.7259, 0.9658], ["P", "4e", 0.4398, 0.7291, 0.2575], ["O", "4e", 0.0229, 0.0904, 0.6584], ["O", "4e", 0.0504, 0.6108, 0.3976], ["O", "4e", 0.1264, 0.2328, 0.4524], ["O", "4e", 0.2475, 0.6675, 0.0976], ["O", "4e", 0.3801, 0.2369, 0.2981], ["O", "4e", 0.3841, 0.614, 0.8116], ["O", "4e", 0.4771, 0.5925, 0.3798]], "relaxed_in": "r²SCAN+U (U = 2.4 eV on Ni)", "before_relaxation": {"source": "a calculated one from the Materials Project", "space_group": "P2_1/c", "cell": {"a": 7.01, "b": 8.38, "c": 9.128, "beta": 113.4}, "sites": [["Mg", "4e", 0.1945, 0.0592, 0.3194], ["Ni", "4e", 0.2701, 0.0747, 0.8899], ["P", "4e", 0.0306, 0.7275, 0.9679], ["P", "4e", 0.4402, 0.7329, 0.2595], ["O", "4e", 0.016, 0.0914, 0.654], ["O", "4e", 0.0507, 0.6098, 0.397], ["O", "4e", 0.1251, 0.235, 0.451], ["O", "4e", 0.2486, 0.6739, 0.1009], ["O", "4e", 0.3794, 0.2399, 0.2968], ["O", "4e", 0.3876, 0.6101, 0.8146], ["O", "4e", 0.4752, 0.5952, 0.3799]]}}, "values": {"formation_energy_eV_per_atom": -2.482, "energy_above_hull_meV_per_atom": 1, "band_gap_eV": 4.43, "gap_is_direct": true, "least_direct_gap_eV": 4.43, "density_g_per_cm3": 3.59, "volume_Å3_per_atom": 10.82, "magnetic_order": "antiferromagnetic", "kind_of_order_is_decided_in_this_method": true, "net_moment_μB_per_formula_unit": 0.0, "dimensions_of_bonding": 3, "is_polar": false, "nearest_neighbours_Å": {"P–O": 1.5, "Mg–O": 1.96, "Ni–O": 2.03}, "neighbours": {"Mg": "5 O at 1.96 to 2.07 Å", "Ni": "6 O at 2.03 to 2.20 Å [NiO₆ octahedron, angles 77 to 109°]", "P1 and P2": "4 O at 1.50 to 1.60 Å", "O1, O2, O3 and O5": "1 P at 1.52 to 1.53 Å, 1 Mg at 2.01 to 2.07 Å and 1 Ni at 2.05 to 2.20 Å", "O4": "2 P at 1.59 and 1.60 Å (141° apart)", "O6": "1 P at 1.50 Å and 1 Mg at 1.96 Å", "O7": "1 P at 1.53 Å and 2 Ni at 2.03 and 2.11 Å"}, "shortest_distances_of_other_pairs_Å": {"Mg–Ni": 3.11, "Ni–Ni": 3.24}, "lowest_mixture_of_other_formulas": [{"formula": "Mg2P2O7", "space_group": "P2_1/c", "share_of_atoms": 0.5, "formation_energy_eV_per_atom": -2.866, "structure_is_from": "the Materials Project"}, {"formula": "Ni2P2O7", "space_group": "P2_1/c", "share_of_atoms": 0.5, "formation_energy_eV_per_atom": -2.1, "structure_is_from": "the Materials Project"}], "energy_above_that_mixture_meV_per_atom": 1}, "notes_on_the_results": {"notes": ["Through its 5 O, Mg shares edges with 2 Ni, and corners with 5 P. Through its 6 O, Ni shares edges with 2 Mg and 1 Ni, and corners with 6 P. Through its 4 O, P1 shares corners with 3 Mg, 3 Ni and 1 P (P–O–P 141°). Through its 4 O, P2 shares corners with 2 Mg, 3 Ni and 1 P (P–O–P 141°).", "Another structure of this formula, one from the Materials Project in space group P-1, lies 3 meV per atom above the crystal, which counts as a tie, and has nearly the same volume.", "Occupations of the d shells' natural orbitals, out of 1 for each spin, with U = 2.4 eV on Ni: Ni, majority 1.00 × 5 and minority 1.00 × 3, 0.12, 0.10."]}, "run_times": {"relaxation_and_ground_state": ["The learned potential PET-OMat, first guess at the structure, which DFT may not use (44 atoms): 16 s on 4 vCPUs (AMD EPYC).", "r²SCAN+U single point, 21 runs: from 8 s (44 atoms, 24 k-points, light settings) to 1.7 min (44 atoms, 96 k-points, spin-polarised) on 16 vCPUs, summing to 9.2 min.", "r²SCAN+U relaxation (44 atoms, 24 k-points, spin-polarised, 6 steps): 23 s on 16 vCPUs (AMD EPYC).", "r²SCAN+U single point with band energies, 2 runs (88 atoms, 48 k-points, spin-polarised): 92 s (bands at 21 k-points) and 2.5 min (bands at 45 k-points) on 16 vCPUs (AMD EPYC).", "Together these used 3.7 vCPU-hours."]}}